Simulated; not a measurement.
{"formula": "Na2TaVSe4", "space_group": "P-6m2", "property": "Bader charges", "method": {"name": "r²SCAN, with Bader's analysis of the density", "program": "our DFT code", "known_error": "In our tests on over 100 crystals, our DFT code's and VASP's mean charges of an element differed by 0.01 e in the median, and by about 0.3 e at most, in perchlorates, where our DFT code's match a calculation with all the electrons."}, "notes": ["A Bader charge is not an oxidation state: in a salt it's usually smaller, and in an alloy it also counts how the atoms share the space.", "Our own script averages the atoms' charges, and gives any maximum of the density on a bond between two like atoms of a non-metal or metalloid to those atoms.", "Electrons between the atoms, as in an electride, count as an atom's unless the density has a maximum there.", "The values leave out spin–orbit coupling.", "The remaining notes are on the crystal's structure and ground state.", "r²SCAN can give a metal moments that are too large, or that the real one lacks, and can choose the wrong order."], "caution": "The crystal's structure or ground state is in some doubt; see the notes after the results.", "values": {"mean_charges_e": {"Na": 0.84, "Ta": 1.47, "V": 1.35, "Se": -1.12}, "mean_basin_volumes_Å3": {"Na": 9.1, "Ta": 15.2, "V": 11.1, "Se": 29.2}}, "structure": {"cell": {"a": 3.563, "c": 14.701}, "sites": [["Na", "2g", 0, 0, 0.2537], ["Ta", "1a", 0, 0, 0], ["V", "1b", 0, 0, 0.5], ["Se", "2h", "1/3", "2/3", 0.111], ["Se", "2i", "2/3", "1/3", 0.3945]], "relaxed_in": "r²SCAN", "starting_structure": "a calculated one from the Open Quantum Materials Database"}, "ground_state": {"method": "r²SCAN", "program": "our DFT code", "energy_above_hull_meV_per_atom": 49, "magnetic_order": "antiferromagnetic"}, "notes_on_the_results": {"notes": ["The remaining notes are on the crystal's structure and ground state.", "In its magnetic order, a distortion shifts atoms by up to 0.02 Å, which is averaged out in the structure that is given.", "The ground state's bands, in r²SCAN, touch or overlap only slightly, and that functional can close a real gap.", "Spin–orbit coupling takes the ground state's density of states at the Fermi level from 0.17 to 0.12 per eV per atom."]}, "run_times": {"this_property": ["Our DFT code, r²SCAN single point with Bader charges (32 atoms, 144 k-points, spin-polarised): 3.1 min on 16 vCPUs (Intel Xeon)."]}}